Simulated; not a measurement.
{"formula": "CaMg2Sn2", "space_group": "I4/mmm", "property": "Bader charges", "method": {"name": "r²SCAN, with Bader's analysis of the density", "program": "our DFT code", "known_error": "In our tests on over 100 crystals, our DFT code's and VASP's mean charges of an element differed by 0.01 e in the median, and by about 0.3 e at most, in perchlorates, where our DFT code's match a calculation with all the electrons."}, "notes": ["A Bader charge is not an oxidation state: in a salt it's usually smaller, and in an alloy it also counts how the atoms share the space.", "Our own script averages the atoms' charges, and gives any maximum of the density on a bond between two like atoms of a non-metal or metalloid to those atoms.", "Electrons between the atoms, as in an electride, count as an atom's unless the density has a maximum there.", "The values leave out spin–orbit coupling."], "values": {"mean_charges_e": {"Ca": 1.43, "Mg": 1.47, "Sn": -2.19}, "mean_basin_volumes_Å3": {"Ca": 17.3, "Mg": 7.9, "Sn": 50.8}}, "structure": {"cell": {"a": 4.655, "c": 12.422}, "sites": [["Ca", "2a", 0, 0, 0], ["Mg", "4d", 0, 0.5, 0.25], ["Sn", "4e", 0, 0, 0.3863]], "relaxed_in": "r²SCAN", "starting_structure": "a calculated one from the Alexandria database"}, "ground_state": {"method": "r²SCAN", "program": "our DFT code", "energy_above_hull_meV_per_atom": 58, "magnetic_order": "none"}, "run_times": {"this_property": ["Our DFT code, r²SCAN single point with Bader charges (5 atoms, 800 k-points): 11 s on 4 vCPUs (AMD EPYC)."]}}